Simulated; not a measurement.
{"formula": "SO3", "space_group": "P2_1/c", "property": "phonon-limited carrier mobility", "of": {"carriers": "electrons"}, "method": {"name": "Iterated Boltzmann equation with all phonons and electron–phonon matrix elements in PBEsol at the structure given, dipoles and quadrupoles included, on bands that our own script fitted to HSE06's, without spin–orbit coupling", "program": "ABINIT 10.8.3, and our DFT code for HSE06's bands", "known_error": "It leaves out defects, dopants, polarons and two-phonon scattering, and our tests, in which ten mobilities came out 0.7 to 3.2 times those measured, had no crystal of separate atoms, molecules or chains."}, "notes": ["The conductivity mass is the harmonic mean over three axes.", "Values without an axis are means over directions.", "The acoustic phonons' share is that of the resistivity's mean over directions, on the coarser mesh of wavevectors.", "The remaining notes are on the crystal's structure and ground state.", "The gap in r²SCAN+rVV10 is typically 20 to 30% too narrow, by our tests."], "caution": "Some of these results are doubtful; see the notes after them.", "structure": {"cell": {"a": 6.062, "b": 4.03, "c": 8.85, "beta": 109.95}, "sites": [["S", "4e", 0.1807, 0.024, 0.295], ["O", "4e", 0.0029, 0.2268, 0.6645], ["O", "4e", 0.2868, 0.1961, 0.4403], ["O", "4e", 0.2977, 0.6472, 0.7059]], "relaxed_in": "r²SCAN+rVV10", "starting_structure": "a measured one from the Crystallography Open Database"}, "values": {"drift_mobility_300K_cm2_per_V_s": 45, "principal_drift_mobility_300K_cm2_per_V_s": [38, 46, 51], "weighted_mobility_300K_cm2_per_V_s": 30, "diffusion_coefficient_300K_cm2_per_s": 1.2, "momentum_relaxation_time_300K_fs": 20, "acoustic_branches_share_of_resistance_to_nearest_5_percent": 0, "conductivity_mass_300K_in_electron_masses": 0.78, "principal_conductivity_mass_300K_in_electron_masses": [0.71, 0.73, 0.95], "density_of_states_mass_of_all_valleys_300K_in_electron_masses": 0.77, "effective_density_of_states_300K_1e19_per_cm3": 1.7, "modelled_seebeck_coefficient_at_1e18_per_cm3_300K_microvolt_per_K": -400, "modelled_highest_power_factor_300K_microwatt_per_cm_K2": 3.0, "electronic_permittivity": 2.4, "static_permittivity": 5.2, "highest_phonon_energy_meV": 188}, "ground_state": {"method": "r²SCAN+rVV10", "program": "our DFT code", "energy_above_hull_meV_per_atom": 0, "magnetic_order": "none"}, "notes_on_the_results": {"notes": ["The power factor isn't converged with the carriers' mesh of wavevectors.", "The electrons lie in one valley at Γ.", "The permittivities are PBEsol's, with its gap widened by 2.06 eV, as much as HSE06 widens it between PBEsol's edges. 1/ε∞ − 1/ε₀, together with the polar phonons' energy, sets how strongly those of long wavelength scatter. At shorter wavelengths the scattering keeps more of PBEsol's own screening.", "The Seebeck coefficient and the power factor are from a model with these carriers alone, in which the conductivity is a power of the energy, fitted to the Boltzmann equation's solution. The power factor is the highest within the doping that the model covers, at about 2 × 10¹⁹ per cm³. The model leaves out scattering by dopants, screening by their carriers, and phonon drag. In our tests on 19 samples of seven crystals, within the doping that it covers, it gave 0.3 to 1.4 times the measured Seebeck coefficients, and typically 0.8 times. It gave 1.2 to 6 times four measured power factors. Whether a crystal with so wide a gap can be doped that far isn't calculated. With a third as many wavevectors the power factor is 34% higher, so it isn't converged and is probably too high.", "With PBEsol's own bands (conductivity mass 0.87 mₑ) and electronic permittivity (2.5), the mobility would be about 0.84 times as high. With a third as many wavevectors for the carriers, the mobility is 23% higher, so a finer mesh would probably lower it further. That is for the mean. The coarser mesh gives principal values of 46, 57 and 63.", "The remaining notes are on the crystal's structure and ground state.", "Its volume ends 8% smaller than in the measured structure from which it began. The calculation leaves out thermal and zero-point expansion."]}, "run_times": {"this_property": ["ABINIT, PBEsol search for band valleys with its ground state (16 atoms): 20 min on 32 vCPUs (AMD EPYC).", "ABINIT, PBEsol DFPT electron–phonon coupling with its ground state and iterative Boltzmann mobilities (16 atoms, 24-point q-mesh, k-meshes up to 22×32×14 near the band edge): 8.6 h on 60 vCPUs (AMD EPYC)."]}}